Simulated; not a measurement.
{"formula": "SnSe", "space_group": "Pnma", "property": "the elastic constants, and the bulk, shear and Young's moduli", "method": {"name": "small strains, starting from the crystal as relaxed in LAK", "program": "VASP 6.6.1", "run_in": "LAK", "as_run": ["VASP strained the relaxed crystal, in LAK."], "in_general": "The cell is strained slightly along each independent direction, its atoms are relaxed, and the elastic constants are read from the stresses, in the ground state's own method and magnetic order. The moduli are Hill's means for a dense polycrystal at 0 K. They say how a perfect crystal gives at first, and nothing of when it yields or breaks. Our DFT code, VASP or ABINIT gives the forces and stresses, and our own scripts fit the constants to them. Outside our DFT code they also relax the atoms, and they correct VASP's stress for its cutoff."}, "notes": ["VASP strained the relaxed crystal, in LAK."], "caution": "Some of these results are doubtful; see the notes after them.", "values": {"bulk_modulus_in_GPa": null, "shear_modulus_in_GPa": null, "Young's_modulus_in_GPa": null}, "structure": {"cell": {"a": 12.287, "b": 4.16, "c": 5.024}, "sites": [["Sn", "4c", 0.1259, 0.25, 0.148], ["Se", "4c", 0.3464, 0.25, 0.0121]], "relaxed_in": "LAK", "starting_structure": "a calculated one from the Materials Project"}, "notes_on_the_results": {"notes": ["Stiffness: no reliable result. Two cells with opposite strains lie on average 0.22 meV per atom lower than they would if their stress were linear in the strain, so the stresses give no reliable elastic constants. That happens where the atoms are about to shift off their places, and any strain of that kind tips them.", "A linear fit to the stresses all the same gives, in GPa, C₁₁ = 31.8, C₁₂ = 7.6, C₁₃ = 10.6, C₂₂ = 52.1, C₂₃ = 23.1, C₃₃ = 28.2, C₄₄ = 19.9, C₅₅ = 12.8, C₆₆ = 4.3 (atoms relaxed under strains of about 1%, x along a and y in the plane of a and b). Hill's mean of those gives a bulk modulus of 20.7 GPa and a shear modulus of 10.3 GPa. These numbers may be far off, and don't count as results."]}, "run_times": {"this_calculation": ["The learned potential PET-OMat, finite-difference Hessian to precondition DFT's relaxation, 7 runs (8 atoms): 10 to 11 s each on 4 vCPUs (Intel Xeon), summing to 72 s.", "VASP, LAK relaxation in a fixed cell for the elastic constants, 7 runs (8 atoms, 72 k-points): from 3.0 min (3 steps) to 24 min (16 steps) on 16 vCPUs, summing to 91 min.", "Together these used 24 vCPU-hours."]}}